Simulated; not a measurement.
{"reaction": "Mo(MeCp)(CO)2(NO) → Mo(MeCp)(CO)2 + NO", "what": "Loss of NO from dicarbonyl(methylcyclopentadienyl)(nitrosyl)molybdenum as a neutral molecule, in the gas", "ligands": {"MeCp": "methylcyclopentadienyl", "CO": "carbonyl", "NO": "nitrosyl"}, "about": "Each species is calculated as one uncharged molecule in vacuum, in its lowest form found, whatever its form in a real solid, liquid or vapour. Molecules are chosen to fill series, and some have never been made.", "series": ["Loss of NO from Mo(CO)2(NO)Z as a neutral molecule, in the gas"], "method": {"program": "The DFT code, in Gaussian basis sets, with all electrons and scalar relativity (X2C).", "structures": "Shapes, conformers and spins were searched with the learned potential OrbMol-v2. The lowest few of each spin were then relaxed in PBE0-D3(BJ), which also gave the harmonic vibrations. That used x2c-TZVPPall on C and H, and the energies' basis on other atoms.", "energies": "Single points on those structures, each with a search for lower electronic states, in x2c-TZVPPall (quadruple zeta from K on) with added diffuse functions, and with no counterpoise correction. Open shells are unrestricted, and so is a singlet where that lowers it. Each species has the spin that is lowest in ωB97M-V, which is the main method. ωB97M(2) is a double hybrid. Its second-order term can fail badly for a partly filled d shell, above all in the first row.", "CCSD(T)": "On restricted Hartree–Fock orbitals, in x2c-TZVPPall, plus MP2's change on going to x2c-QZVPPall with added diffuse functions. Hf to Hg instead have cc-pwCVTZ-PP and cc-pwCVQZ-PP, with core potentials. The valence is correlated, with any shells just under it, and the rest is frozen. It isn't extrapolated to a complete basis.", "thermal_terms": "An ideal gas at 1 bar, of rigid rotors with PBE0-D3(BJ)'s unscaled harmonic vibrations. The entropy of modes under about 100 cm⁻¹ is damped by Grimme's formula. Only one conformer counts, so entropies and free energies of floppy molecules are rough. All the methods share these terms, and the spin–orbit shift.", "charges_and_bond_orders": "Intrinsic charges and spin populations come from the DFT code's own form of intrinsic atomic orbitals, and bond orders are Wiberg–Mayer indices in similar orbitals.", "spin_orbit_coupling": "Its shift is that of self-consistent two-component PBE0, in a triple-zeta basis with spin–orbit core potentials on heavy atoms. A light degenerate radical has its first-order lowering instead, and a free F, Cl or Br atom has its hydride's shift plus that lowering (an atom's from the DFT code's built-in PBE atom)."}, "check_against_measurements": "This reaction counts as unchecked, as the check had too few cases like it. On 25 measured binding enthalpies of neutral ligands (mostly CO on transition metals, and amines and ethers on group 13), ωB97M-V is off by a mean of 13 kJ/mol (12%), and misses the marks that were set beforehand.", "check_of_the_search": "Of 139 random reactions that were searched again, with 2.5 times the effort and other random starts, 0 of 263 species and 2 of 32 saddles came out over 4 kJ/mol lower. The largest fall in a barrier was 41 kJ/mol (13%). The reaction enthalpies moved by a mean of 0.1 kJ/mol (0.04%). That leaves out 1 whose repeat hadn't ended.", "doubts": ["Some of these results are doubtful; see the notes after them."], "products_less_reactants": {"enthalpy_at_298_K_kJ_per_mol": {"ωB97M-V": 303.2, "PBE0-D3(BJ)": 338.0, "r²SCAN-D4": 370.0, "ωB97M(2)": 359.9, "CCSD(T)": 350.3}, "agreement": "The 5 values agree on its sign. They span 67 kJ/mol, or 22% of ωB97M-V's.", "its_parts_kJ_per_mol": {"ωB97M-V electronic energy": 312.3, "spin–orbit shift": -1.1, "PBE0-D3(BJ) zero-point energy": -11.6, "heating to 298 K": 3.5}, "PBE0-D3(BJ)_entropy_at_298_K_J_per_mol_K": 173, "ωB97M-V_Gibbs_energy_at_1_bar_kJ_per_mol": {"298 K": 252, "500 K": 215, "700 K": 178}, "D3(BJ)_dispersion's_part_of_PBE0's_value_kJ_per_mol": 8.5}, "the_broken_bond_in_PBE0-D3(BJ)": {"ligand": "NO", "distances_Å": {"Mo–N": 1.8}, "bond_order": 1.51, "relaxed_force_constant_N_per_m": 521, "ligand's_intrinsic_charge_e": -0.15, "ligand's_Bader_charge_e": -0.49, "electronic_energy_to_part_the_unrelaxed_fragments_kJ_per_mol": 363, "their_relaxation_afterwards_kJ_per_mol": {"the rest": -14, "the ligand": -3}}, "ceilings_on_the_rate": {"method": "A rough ceiling, as no path was searched: the equilibrium constant, times the rate at which the two products would rejoin if every collision of hard spheres 5 Å across did so, and at most kT/h. A barrier to rejoining, a change of spin or the need to line up makes the real rate lower, perhaps by powers of ten. It's the forward rate alone, in the high-pressure limit, so a small molecule at a reactor's pressure can be far slower, and a surface far faster. The rates aren't checked against measurements, and an error of 10 kJ/mol changes one 8-fold at 300 °C. The methods share their entropies, whose error can be tenfold too, and isn't in the spread.", "200 °C": {"log10_of_the_rate_per_s": {"ωB97M-V": -14.4, "PBE0-D3(BJ)": -18.2, "r²SCAN-D4": -21.8, "ωB97M(2)": -20.6, "CCSD(T)": -19.6}, "spread_across_methods_in_powers_of_ten": 7.4, "in_ωB97M-V": {"set_by": "the products' parting", "ΔH_kJ_per_mol": 303, "log10_of_the_prefactor_of_exp(−ΔH/RT)_per_s": 19.0}}, "300 °C": {"log10_of_the_rate_per_s": {"ωB97M-V": -8.5, "PBE0-D3(BJ)": -11.7, "r²SCAN-D4": -14.6, "ωB97M(2)": -13.7, "CCSD(T)": -12.8}, "spread_across_methods_in_powers_of_ten": 6.1, "in_ωB97M-V": {"set_by": "the products' parting", "ΔH_kJ_per_mol": 302, "log10_of_the_prefactor_of_exp(−ΔH/RT)_per_s": 19.0}}, "400 °C": {"log10_of_the_rate_per_s": {"ωB97M-V": -4.4, "PBE0-D3(BJ)": -7.1, "r²SCAN-D4": -9.6, "ωB97M(2)": -8.8, "CCSD(T)": -8.1}, "spread_across_methods_in_powers_of_ten": 5.2, "in_ωB97M-V": {"set_by": "the products' parting", "ΔH_kJ_per_mol": 301, "log10_of_the_prefactor_of_exp(−ΔH/RT)_per_s": 18.9}}}, "species": [{"species": "Mo(MeCp)(CO)2(NO)", "name": "dicarbonyl(methylcyclopentadienyl)(nitrosyl)molybdenum", "formula": "C8H7MoNO3", "spin": "singlet", "spins_tried": ["singlet", "triplet", "quintet"], "starts_relaxed": {"by the learned potential": 38, "by DFT, until clearly higher": 10}, "in_PBE0-D3(BJ)": {"bonds_to_the_centre": [{"ligand": "MeCp", "count": 1, "binds": "by 5 of its 5 possible donor atoms", "distances_Å": {"Mo–C": [2.34, 2.347, 2.359, 2.37, 2.391]}, "sum_of_those_bonds'_orders": 1.09, "ligand's_intrinsic_charge_e": -0.3}, {"ligand": "CO", "count": 2, "distances_Å": {"Mo–C": 1.977}, "bond_order": 1.01, "relaxed_force_constant_N_per_m": 275, "ligand's_intrinsic_charge_e": -0.07}, {"ligand": "NO", "count": 1, "distances_Å": {"Mo–N": 1.8}, "bond_order": 1.51, "relaxed_force_constant_N_per_m": 521, "ligand's_intrinsic_charge_e": -0.15}], "angles_degrees": {"C–Mo–C": [89], "C–Mo–MeCp": [121, 122], "C–Mo–N": [91], "MeCp–Mo–N": [131]}, "centre's_charge_e": {"intrinsic": 0.6, "Bader": 1.43}, "dipole_moment_D": 4.11, "highest_filled_level_eV": -6.32, "orbital_gap_eV": 4.58, "zero_point_energy_kJ_per_mol": 361.5, "entropy_at_298_K_J_per_mol_K": 477, "strongest_harmonic_infrared_bands_[cm⁻¹,km/mol]": [[482, 64], [823, 49], [1827, 1363], [2046, 1156], [2111, 744]], "atoms_Å": "Mo 0.000 0.000 0.000; C 1.151 0.583 -1.975; C 1.854 1.204 -0.911; C 2.095 2.667 -0.748; C 2.362 0.174 -0.081; C 1.985 -1.079 -0.636; C 1.234 -0.830 -1.806; H 0.664 1.098 -2.788; H 3.009 2.955 -1.273; H 2.213 2.936 0.301; H 1.275 3.254 -1.161; H 2.952 0.322 0.811; H 2.228 -2.050 -0.232; H 0.820 -1.574 -2.467; C -1.750 -0.435 -0.810; O -2.747 -0.708 -1.301; C -0.787 1.676 0.693; O -1.202 2.665 1.091; N -0.439 -0.876 1.510; O -0.676 -1.463 2.484"}}, {"species": "Mo(MeCp)(CO)2", "name": "dicarbonyl(methylcyclopentadienyl)molybdenum", "formula": "C8H7MoO2", "spin": "doublet", "⟨S²⟩_in_ωB97M-V": 0.758, "spins_tried": ["doublet", "quartet", "sextet"], "electronic_energies_of_other_low_spins_over_this_one_kJ_per_mol": {"quartet": {"ωB97M-V": 16.4, "PBE0-D3(BJ)": 16.3, "r²SCAN-D4": 23.4, "ωB97M(2)": 34.0}}, "starts_relaxed": {"by the learned potential": 58, "by DFT, until clearly higher": 8}, "in_PBE0-D3(BJ)": {"bonds_to_the_centre": [{"ligand": "MeCp", "count": 1, "binds": "by 5 of its 5 possible donor atoms", "distances_Å": {"Mo–C": [2.237, 2.289, 2.313, 2.362, 2.371]}, "sum_of_those_bonds'_orders": 1.51, "ligand's_intrinsic_charge_e": -0.23}, {"ligand": "CO", "count": 2, "distances_Å": {"Mo–C": 1.948}, "bond_order": 1.19, "relaxed_force_constant_N_per_m": 282, "ligand's_intrinsic_charge_e": -0.15}], "angles_degrees": {"C–Mo–C": [80], "C–Mo–MeCp": [122]}, "centre's_charge_e": {"intrinsic": 0.55, "Bader": 1.14}, "centre's_intrinsic_spin_population": 0.8, "dipole_moment_D": 4.38, "highest_filled_level_eV": -5.6, "orbital_gap_eV": 2.94, "zero_point_energy_kJ_per_mol": 337.8, "entropy_at_298_K_J_per_mol_K": 440, "strongest_harmonic_infrared_bands_[cm⁻¹,km/mol]": [[471, 48], [812, 30], [1963, 1258], [2044, 1131], [3051, 23]], "atoms_Å": "Mo 0.000 0.000 0.000; C 1.637 1.073 -1.084; C 1.840 1.369 0.300; C 1.824 2.725 0.917; C 2.169 0.154 0.945; C 2.189 -0.886 -0.022; C 1.873 -0.323 -1.276; H 1.434 1.797 -1.856; H 1.572 2.677 1.977; H 1.101 3.377 0.427; H 2.810 3.190 0.826; H 2.381 0.044 1.999; H 2.412 -1.926 0.169; H 1.826 -0.848 -2.217; C -1.200 -0.208 -1.521; O -1.855 -0.264 -2.468; C -1.212 1.492 0.309; O -1.862 2.439 0.422"}}, {"species": "NO", "name": "nitric oxide", "formula": "NO", "smiles": "[N]=O", "spin": "doublet", "⟨S²⟩_in_ωB97M-V": 0.753}], "notes_on_the_results": {"doubts": ["ωB97M-V's reaction energy is 47 kJ/mol below CCSD(T)'s 359 (both electronic), so the main value is unsure.", "In ωB97M-V the quartet of Mo(MeCp)(CO)2 is only 16 kJ/mol higher, which is too little to be sure of its spin."]}, "run_times": ["search over shapes, conformers and spins, with the learned potential OrbMol-v2, 3 runs (2 to 20 atoms): 11 to 266 s each on 4 vCPUs (AMD EPYC).", "PBE0-D3(BJ) relaxations and vibrations, in the DFT code, 2 runs (18 to 20 atoms): 2,057 to 2,345 s each on 8 vCPUs (AMD EPYC).", "single points in four functionals, with PBE0's charges and bond orders, in the DFT code, 3 runs (18 to 20 atoms): 233 to 299 s each on 8 vCPUs (AMD EPYC).", "PBE0-D3(BJ) relaxations and vibrations, in the DFT code (2 atoms): 6 s on 4 vCPUs (AMD EPYC).", "single points in four functionals, with PBE0's charges and bond orders, in the DFT code (2 atoms): 8 s on 4 vCPUs (AMD EPYC).", "PBE0 single points without and with spin–orbit coupling, in the DFT code, 2 runs (18 to 20 atoms): 16 to 123 s each on 8 vCPUs (AMD EPYC).", "CCSD(T) in a triple-zeta basis, and MP2 in a quadruple-zeta one, in the DFT code, 2 runs (18 to 20 atoms): 41 to 111 s each on one H200.", "PBE0 single points without and with spin–orbit coupling, in the DFT code (2 atoms): 4 s on 4 vCPUs (AMD EPYC).", "CCSD(T) in a triple-zeta basis, and MP2 in a quadruple-zeta one, in the DFT code (2 atoms): 4 s on 4 vCPUs (AMD EPYC).", "PBE0-D3(BJ) single points of the two unrelaxed fragments, in the DFT code (18 atoms): 25 s on 8 vCPUs (AMD EPYC)."]}